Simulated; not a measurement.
{"material": "amorphous Ge₂₄Sn₁₄Te₆₂", "family": "selector and phase-change alloys", "design": {"base": "Te", "second": "Ge", "second_percent": 24, "third": "Sn", "third_percent": 14, "fourth": null, "fourth_percent": 0}, "nominal_atomic_percent": {"Ge": 24.0, "Sn": 14.0, "Te": 62.0}, "method": "A learned potential (a NEP) cooled 6 melts of about 100 atoms (starting temperature 1200 K) at 0.7 to 2.1 K/ps, under 0.3 GPa, and another, PET-MAD, annealed them. r²SCAN+rVV10 then relaxed each glass's atoms and volume at 0 K. The melts were cooled under a load, which was chosen to bring six trial glasses near their measured densities. So fast a quench leaves more disorder than a real glass has, and the composition may really crystallise or unmix. VASP then calculated the cells in r²SCAN+rVV10 at one k-point, without spin. A cell counts as relaxed if no force is over 0.15 eV/Å. A learned potential proposes how the ions follow a strain or a field, and directions in which it slides are pinned. That can leave one cell's modulus a fifth too high. The moduli are Voigt's averages, an upper bound. Neighbours are counted within 0.4 Å of the sum of their covalent radii but not across four-membered rings, and their means are over the atoms. The mean bond length averages each kind of bond's median. The formation energy is from the elements' crystals and molecules, whose runs had their own cutoff and k-meshes, with no correction. The electrons' responses are plain r²SCAN's. The spectrum is of independent electrons on a finer mesh, with the empty bands raised by HSE06's shift. Tauc's line is fitted where α is 100,000 to 400,000 per cm. The index is at 1550 nm, from that spectrum alone. The index leaves out the defects' absorption, below the Tauc gap or under 0.25 eV in r²SCAN. A nearly gapless cell's index can be a fifth from the others'.", "check_against_measurements": {"summary": "Against measurements on chalcogenide films and glasses, this method's mean error, and its root-mean-square error in a change, were: density 3% low and 4% (32 cases, and 1 with no value); Young's modulus 14% low and 20% (32 cases); index 7% high and 11% (18 cases); dielectric constant κ 4% high and 24% (8 cases, and 2 with no value); Tauc gap 22% low and 29% (27 cases). Over amorphous materials of all sorts, they were 1% high and 2% for 50 bond lengths, and 1% high and 13% for 53 coordination numbers. Between like materials the Tauc gap did no better than predicting no change. There were too few cases to judge dielectric constant κ. No formation energy or thermal conductivity was compared.", "properties": {"density": {"bar": "met", "least_change_taken_as_resolved": "10%"}, "Young's modulus": {"bar": "missed, with an error in a change of 20%, against a bar of 13% and 44% for predicting no change", "least_change_taken_as_resolved": "22%"}, "refractive index": {"bar": "missed, with an error in a change of 11%, against a bar of 3.5% and 22% for predicting no change", "least_change_taken_as_resolved": "13%"}, "mean bond length": {"bar": "missed, with an error in a change of 2.7% among films, against a bar of 2% and 22% for predicting no change", "least_change_taken_as_resolved": "4%"}, "mean coordination number": {"bar": "missed, with an error in a change of 13% (15% among films), against a bar of 10% and 69% for predicting no change", "least_change_taken_as_resolved": "17%"}}, "failed": {"Tauc gap, between like materials": "an error in a change of 29%, against a bar of 9% and 24% for predicting no change"}}, "density_g_per_cm3": {"mean": 5.676, "standard_error": 0.033, "cells": 6}, "youngs_modulus_gpa": {"mean": 24.204, "standard_error": 1.791, "cells": 6}, "refractive_index": {"mean": 4.647, "standard_error": 0.065, "cells": 4}, "mean_coordination": {"mean": 2.837, "standard_error": 0.034, "cells": 6}, "mean_bond_length_angstrom": {"mean": 2.796, "standard_error": 0.008, "cells": 6}, "formation_energy_ev_per_atom": {"mean": -0.014, "standard_error": 0.003, "cells": 6}, "reuss_lower_bound_on_youngs_modulus_gpa": 21.09, "neighbours": {"Ge": {"Ge": {"number": 0.181, "median_distance_angstrom": 2.492}, "Sn": {"number": 0.021, "median_distance_angstrom": 2.918}, "Te": {"number": 3.389, "median_distance_angstrom": 2.669}}, "Sn": {"Ge": {"number": 0.036, "median_distance_angstrom": 2.918}, "Te": {"number": 3.31, "median_distance_angstrom": 3.024}}, "Te": {"Ge": {"number": 1.312, "median_distance_angstrom": 2.669}, "Sn": {"number": 0.747, "median_distance_angstrom": 3.024}, "Te": {"number": 0.371, "median_distance_angstrom": 2.832}}}, "notes_on_the_results": {"remarks": ["3 of the 6 melts showed Bragg peaks at first, and ended amorphous only when cooled again, faster.", "Cell 2 gave no response to a field. Its gap in r²SCAN is under 0.25 eV, which is too narrow for a finite field.", "Cell 3 gave no response to a field. Its gap in r²SCAN is under 0.25 eV, which is too narrow for a finite field.", "Cell 4 gave no response to a field. Its gap in r²SCAN is under 0.25 eV, which is too narrow for a finite field.", "HSE06's highest filled and lowest empty levels at Γ, which may be a defect's, lie 0.60, 0.35, 0.27, 0.24 eV apart in the cells. It puts the six levels on each side of the gap 0.22 eV further apart, on average, than r²SCAN does.", "No Tauc gap is given, since the fitted line ends below the cells' lowest transitions.", "The cells' own indices are 4.648, 4.574, 4.594, 4.833, and those cells' mean density is 5.672 g/cm³.", "These cells' mean spectrum absorbs at the index's wavelength (α is about 100,000 cm⁻¹), so that figure is the real part."]}, "run_times": ["melt and quench on a learned NEP in LAMMPS, and an anneal on PET-MAD-S 1.6, 6 runs (100 atoms): 845 to 1,338 s each on 4 vCPUs (AMD EPYC).", "r²SCAN+rVV10 relaxation in VASP, 6 runs (100 atoms): 548 to 2,118 s each on 16 vCPUs (AMD EPYC, Intel Xeon).", "r²SCAN response to a field in VASP (100 atoms): 2,632 s on 16 vCPUs (Intel Xeon).", "r²SCAN+rVV10 force constants in VASP (100 atoms): 430 s on 16 vCPUs (AMD EPYC).", "r²SCAN+rVV10 elastic constants in VASP, 6 runs (100 atoms): 701 to 1,207 s each on 16 vCPUs (AMD EPYC, Intel Xeon).", "HSE06 levels in VASP, 4 runs (100 atoms): 166 to 373 s each on 16 vCPUs (AMD EPYC).", "r²SCAN optical spectrum in VASP, 4 runs (100 atoms): 335 to 926 s each on 16 vCPUs (AMD EPYC, Intel Xeon).", "r²SCAN response to a field in VASP, with no result, 3 runs: 46 to 106 s each on 16 vCPUs (AMD EPYC)."]}